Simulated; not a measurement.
{"material": "amorphous Al₀.₉Nb₀.₁O₁.₆ on GaN", "family": "amorphous insulators on GaN and silicon carbide", "design": {"channel": "GaN", "host": "Al", "guest": "Nb", "share": 0.1, "nitrogen": 0}, "what": "one periodic stack of amorphous Al₀.₉Nb₀.₁O₁.₆ and GaN(0001), with two interfaces", "formula": "Al43Ga120Nb5H18N120O86", "method": "Quenched from the melt with the learned potential PET-MAD, and partly relaxed in r²SCAN with the channel's inner planes held. The barriers use this stack's line-up, HSE06 edges for the channel, and dielectric-dependent PBE0 edges for the vibrating glass. The channel is two mirrored halves, whose backs are capped with hydrogen and face each other across a gap.", "check_against_measurements": {"summary": "Barriers for holes were compared with 18 photoemission values from three groups, mostly of simple oxides on GaN. A change of insulator within one group's values was 0.63 eV off, against 1.03 eV for predicting no change, but among the metal oxides alone it was hardly better than predicting no change. Barriers for electrons failed the same check (1.6 eV off, no better than no change), and oxynitrides, the interface's own dipole and the other properties are unchecked.", "properties": {"barrier for holes": {"bar": "missed, with an error in a change of 0.63 eV, where 0.5 was allowed and predicting no change gives 1.03", "least_change_taken_as_resolved": "0.65 eV"}}, "failed": {"barrier for electrons": "an error in a change of 1.63 eV, against a bar of 0.50 and 1.60 for predicting no change"}}, "known_limit": "Against 12 measured cases on GaN and SiC, ten of this method's conduction edges were within about 0.8 eV, as often high as low. MgO's was about 3 eV too low, and that of an oxide of Al and Ti 1.5 eV too high. So a change in the barrier for electrons between insulators was no better than predicting none.", "caveats": ["By our own rule, a cell is partly crystallised if its cations' strongest Bragg peak is over half a perfect crystal's. Glassy ones have 0.15 to 0.4 of it, and some lie between.", "The hybrid's gaps of these glasses can miss those of real films by about 2 eV either way. Silica's is 9.9 eV against a measured 8.9 (Afanas'ev and Stesmans, 2000), and MgO's barriers on GaN are 2.3 eV for holes and 0.1 for electrons, against a measured 1.2 and 2.8 (Supardan and colleagues, 2019)."], "against_photoemission": "This very pair wasn't compared. In the check's Al₂O₃ on GaN, the insulator's conduction edge over the channel's valence edge is 0.13 eV above the median of 3 series of measurements (whose values span 0.8 eV), and the barrier for holes is within 0.1 eV of the median of 2 series of measurements (whose values span 0.8 eV). This design may miss by another amount.", "quench_ps": 13.8, "partly_crystallised": false, "strongest_bragg_peak_of_the_cations": 0.232, "barriers_ev": {"electrons": 2.415, "holes": 1.354}, "r2scan_gap_at_one_k_point_ev": 2.386, "largest_force_left_ev_angstrom": 0.058, "structure_from_learned_potential": {"lattice_angstrom": [[9.567, 5.524, 0.0], [-9.567, 5.524, 0.0], [0.0, 0.0, 45.379]], "sites_fractional": [["Ga", 0.9921, 0.4988, 0.62], ["Ga", 0.1673, 0.8337, 0.6174], ["Ga", 0.0064, 0.0019, 0.6166], ["Ga", 0.1716, 0.3353, 0.6156], ["Ga", 0.3364, 0.6696, 0.621], ["Ga", 0.3383, 0.1638, 0.617], ["Ga", 0.4974, 0.4957, 0.6193], ["Ga", 0.6761, 0.8357, 0.6216], ["Ga", 0.512, 0.0035, 0.6175], ["Ga", 0.6632, 0.3335, 0.6162], ["Ga", 0.8357, 0.6662, 0.616], ["Ga", 0.8396, 0.1711, 0.6173], ["N", 0.1662, 0.664, 0.6063], ["N", 0.3394, 0.9957, 0.6036], ["N", 0.1722, 0.1675, 0.6035], ["N", 0.3364, 0.5061, 0.6043], ["N", 0.5061, 0.8321, 0.6062], ["N", 0.4967, 0.3325, 0.6028], ["N", 0.6651, 0.665, 0.6053], ["N", 0.8384, 0.0029, 0.6043], ["N", 0.6737, 0.1712, 0.6029], ["N", 0.8307, 0.4984, 0.6028], ["N", 0.0034, 0.8348, 0.6023], ["N", 0.0038, 0.3392, 0.6042], ["Ga", 0.1667, 0.6657, 0.5621], ["Ga", 0.3341, 0.9991, 0.5609], ["Ga", 0.1674, 0.1664, 0.5606], ["Ga", 0.3345, 0.5018, 0.5613], ["Ga", 0.5009, 0.8325, 0.5621], ["Ga", 0.4994, 0.3336, 0.5605], ["Ga", 0.6659, 0.6667, 0.5618], ["Ga", 0.8334, 0.9999, 0.5613], ["Ga", 0.6676, 0.1673, 0.5604], ["Ga", 0.8333, 0.4997, 0.5605], ["Ga", 0.0006, 0.8336, 0.5602], ["Ga", 0.9999, 0.3345, 0.5611], ["N", 0.0, 0.5, 0.547], ["N", 0.1667, 0.8333, 0.547], ["N", 0.0, 0.0, 0.547], ["N", 0.1667, 0.3333, 0.547], ["N", 0.3333, 0.6667, 0.547], ["N", 0.3333, 0.1667, 0.547], ["N", 0.5, 0.5, 0.547], ["N", 0.6667, 0.8333, 0.547], ["N", 0.5, 0.0, 0.547], ["N", 0.6667, 0.3333, 0.547], ["N", 0.8333, 0.6667, 0.547], ["N", 0.8333, 0.1667, 0.547], ["Ga", 0.0, 0.5, 0.5038], ["Ga", 0.1667, 0.8333, 0.5038], ["Ga", 0.0, 0.0, 0.5038], ["Ga", 0.1667, 0.3333, 0.5038], ["Ga", 0.3333, 0.6667, 0.5038], ["Ga", 0.3333, 0.1667, 0.5038], ["Ga", 0.5, 0.5, 0.5038], ["Ga", 0.6667, 0.8333, 0.5038], ["Ga", 0.5, 0.0, 0.5038], ["Ga", 0.6667, 0.3333, 0.5038], ["Ga", 0.8333, 0.6667, 0.5038], ["Ga", 0.8333, 0.1667, 0.5038], ["N", 0.1667, 0.6667, 0.4897], ["N", 0.3333, 1.0, 0.4897], ["N", 0.1667, 0.1667, 0.4897], ["N", 0.3333, 0.5, 0.4897], ["N", 0.5, 0.8333, 0.4897], ["N", 0.5, 0.3333, 0.4897], ["N", 0.6667, 0.6667, 0.4897], ["N", 0.8333, 1.0, 0.4897], ["N", 0.6667, 0.1667, 0.4897], ["N", 0.8333, 0.5, 0.4897], ["N", 0.0, 0.8333, 0.4897], ["N", 1.0, 0.3333, 0.4897], ["Ga", 0.1667, 0.6667, 0.4466], ["Ga", 0.3333, 1.0, 0.4466], ["Ga", 0.1667, 0.1667, 0.4466], ["Ga", 0.3333, 0.5, 0.4466], ["Ga", 0.5, 0.8333, 0.4466], ["Ga", 0.5, 0.3333, 0.4466], ["Ga", 0.6667, 0.6667, 0.4466], ["Ga", 0.8333, 1.0, 0.4466], ["Ga", 0.6667, 0.1667, 0.4466], ["Ga", 0.8333, 0.5, 0.4466], ["Ga", 0.0, 0.8333, 0.4466], ["Ga", 1.0, 0.3333, 0.4466], ["N", 0.0, 0.5, 0.4325], ["N", 0.1667, 0.8333, 0.4325], ["N", 0.0, 0.0, 0.4325], ["N", 0.1667, 0.3333, 0.4325], ["N", 0.3333, 0.6667, 0.4325], ["N", 0.3333, 0.1667, 0.4325], ["N", 0.5, 0.5, 0.4325], ["N", 0.6667, 0.8333, 0.4325], ["N", 0.5, 0.0, 0.4325], ["N", 0.6667, 0.3333, 0.4325], ["N", 0.8333, 0.6667, 0.4325], ["N", 0.8333, 0.1667, 0.4325], ["Ga", 0.0, 0.5, 0.3894], ["Ga", 0.1667, 0.8333, 0.3894], ["Ga", 0.0, 0.0, 0.3894], ["Ga", 0.1667, 0.3333, 0.3894], ["Ga", 0.3333, 0.6667, 0.3894], ["Ga", 0.3333, 0.1667, 0.3894], ["Ga", 0.5, 0.5, 0.3894], ["Ga", 0.6667, 0.8333, 0.3894], ["Ga", 0.5, 0.0, 0.3894], ["Ga", 0.6667, 0.3333, 0.3894], ["Ga", 0.8333, 0.6667, 0.3894], ["Ga", 0.8333, 0.1667, 0.3894], ["N", 0.1667, 0.6667, 0.3753], ["N", 0.3333, 1.0, 0.3753], ["N", 0.1667, 0.1667, 0.3753], ["N", 0.3333, 0.5, 0.3753], ["N", 0.5, 0.8333, 0.3753], ["N", 0.5, 0.3333, 0.3753], ["N", 0.6667, 0.6667, 0.3753], ["N", 0.8333, 1.0, 0.3753], ["N", 0.6667, 0.1667, 0.3753], ["N", 0.8333, 0.5, 0.3753], ["N", 0.0, 0.8333, 0.3753], ["N", 1.0, 0.3333, 0.3753], ["H", 0.3333, 1.0, 0.3528], ["H", 0.1667, 0.1667, 0.3528], ["H", 0.3333, 0.5, 0.3528], ["H", 0.5, 0.8333, 0.3528], ["H", 0.6667, 0.6667, 0.3528], ["H", 0.6667, 0.1667, 0.3528], ["H", 0.8333, 0.5, 0.3528], ["H", 0.0, 0.8333, 0.3528], ["H", 1.0, 0.3333, 0.3528], ["Ga", 0.0017, 0.4976, 0.0054], ["Ga", 0.162, 0.8286, 0.0007], ["Ga", 0.0025, 0.0025, 0.0002], ["Ga", 0.1665, 0.3298, 0.0015], ["Ga", 0.3276, 0.6621, 0.0], ["Ga", 0.3305, 0.1671, 0.9994], ["Ga", 0.4977, 0.4932, 0.9996], ["Ga", 0.6525, 0.8248, 0.9991], ["Ga", 0.4936, 0.0084, 0.998], ["Ga", 0.6669, 0.3295, 0.9993], ["Ga", 0.8329, 0.6694, 0.0004], ["Ga", 0.8309, 0.161, 0.0006], ["N", 0.1674, 0.6655, 0.016], ["N", 0.3271, 0.999, 0.0138], ["N", 0.1667, 0.1664, 0.0155], ["N", 0.3323, 0.4983, 0.0149], ["N", 0.4914, 0.8366, 0.0128], ["N", 0.5015, 0.329, 0.0137], ["N", 0.6638, 0.6647, 0.0137], ["N", 0.8264, 0.9908, 0.0129], ["N", 0.6666, 0.1645, 0.0142], ["N", 0.8321, 0.5007, 0.0143], ["N", 0.9973, 0.8344, 0.0143], ["N", 0.9967, 0.3259, 0.0152], ["Ga", 0.1682, 0.6675, 0.0582], ["Ga", 0.3331, 0.0001, 0.0568], ["Ga", 0.1671, 0.1666, 0.0577], ["Ga", 0.3335, 0.5001, 0.0574], ["Ga", 0.4987, 0.8345, 0.0564], ["Ga", 0.5002, 0.3327, 0.0568], ["Ga", 0.6662, 0.6665, 0.0569], ["Ga", 0.8323, 0.9982, 0.0566], ["Ga", 0.6665, 0.1663, 0.057], ["Ga", 0.832, 0.5, 0.0574], ["Ga", 0.9997, 0.8337, 0.0572], ["Ga", 0.9996, 0.3313, 0.058], ["N", 0.0, 0.5, 0.0713], ["N", 0.1667, 0.8333, 0.0713], ["N", 0.0, 0.0, 0.0713], ["N", 0.1667, 0.3333, 0.0713], ["N", 0.3333, 0.6667, 0.0713], ["N", 0.3333, 0.1667, 0.0713], ["N", 0.5, 0.5, 0.0713], ["N", 0.6667, 0.8333, 0.0713], ["N", 0.5, 0.0, 0.0713], ["N", 0.6667, 0.3333, 0.0713], ["N", 0.8333, 0.6667, 0.0713], ["N", 0.8333, 0.1667, 0.0713], ["Ga", 0.0, 0.5, 0.1145], ["Ga", 0.1667, 0.8333, 0.1145], ["Ga", 0.0, 0.0, 0.1145], ["Ga", 0.1667, 0.3333, 0.1145], ["Ga", 0.3333, 0.6667, 0.1145], ["Ga", 0.3333, 0.1667, 0.1145], ["Ga", 0.5, 0.5, 0.1145], ["Ga", 0.6667, 0.8333, 0.1145], ["Ga", 0.5, 0.0, 0.1145], ["Ga", 0.6667, 0.3333, 0.1145], ["Ga", 0.8333, 0.6667, 0.1145], ["Ga", 0.8333, 0.1667, 0.1145], ["N", 0.1667, 0.6667, 0.1286], ["N", 0.3333, 1.0, 0.1286], ["N", 0.1667, 0.1667, 0.1286], ["N", 0.3333, 0.5, 0.1286], ["N", 0.5, 0.8333, 0.1286], ["N", 0.5, 0.3333, 0.1286], ["N", 0.6667, 0.6667, 0.1286], ["N", 0.8333, 1.0, 0.1286], ["N", 0.6667, 0.1667, 0.1286], ["N", 0.8333, 0.5, 0.1286], ["N", 0.0, 0.8333, 0.1286], ["N", 1.0, 0.3333, 0.1286], ["Ga", 0.1667, 0.6667, 0.1717], ["Ga", 0.3333, 1.0, 0.1717], ["Ga", 0.1667, 0.1667, 0.1717], ["Ga", 0.3333, 0.5, 0.1717], ["Ga", 0.5, 0.8333, 0.1717], ["Ga", 0.5, 0.3333, 0.1717], ["Ga", 0.6667, 0.6667, 0.1717], ["Ga", 0.8333, 1.0, 0.1717], ["Ga", 0.6667, 0.1667, 0.1717], ["Ga", 0.8333, 0.5, 0.1717], ["Ga", 0.0, 0.8333, 0.1717], ["Ga", 1.0, 0.3333, 0.1717], ["N", 0.0, 0.5, 0.1858], ["N", 0.1667, 0.8333, 0.1858], ["N", 0.0, 0.0, 0.1858], ["N", 0.1667, 0.3333, 0.1858], ["N", 0.3333, 0.6667, 0.1858], ["N", 0.3333, 0.1667, 0.1858], ["N", 0.5, 0.5, 0.1858], ["N", 0.6667, 0.8333, 0.1858], ["N", 0.5, 0.0, 0.1858], ["N", 0.6667, 0.3333, 0.1858], ["N", 0.8333, 0.6667, 0.1858], ["N", 0.8333, 0.1667, 0.1858], ["Ga", 0.0, 0.5, 0.2289], ["Ga", 0.1667, 0.8333, 0.2289], ["Ga", 0.0, 0.0, 0.2289], ["Ga", 0.1667, 0.3333, 0.2289], ["Ga", 0.3333, 0.6667, 0.2289], ["Ga", 0.3333, 0.1667, 0.2289], ["Ga", 0.5, 0.5, 0.2289], ["Ga", 0.6667, 0.8333, 0.2289], ["Ga", 0.5, 0.0, 0.2289], ["Ga", 0.6667, 0.3333, 0.2289], ["Ga", 0.8333, 0.6667, 0.2289], ["Ga", 0.8333, 0.1667, 0.2289], ["N", 0.1667, 0.6667, 0.243], ["N", 0.3333, 1.0, 0.243], ["N", 0.1667, 0.1667, 0.243], ["N", 0.3333, 0.5, 0.243], ["N", 0.5, 0.8333, 0.243], ["N", 0.5, 0.3333, 0.243], ["N", 0.6667, 0.6667, 0.243], ["N", 0.8333, 1.0, 0.243], ["N", 0.6667, 0.1667, 0.243], ["N", 0.8333, 0.5, 0.243], ["N", 0.0, 0.8333, 0.243], ["N", 1.0, 0.3333, 0.243], ["H", 0.3333, 1.0, 0.2655], ["H", 0.1667, 0.1667, 0.2655], ["H", 0.3333, 0.5, 0.2655], ["H", 0.5, 0.8333, 0.2655], ["H", 0.6667, 0.6667, 0.2655], ["H", 0.6667, 0.1667, 0.2655], ["H", 0.8333, 0.5, 0.2655], ["H", 0.0, 0.8333, 0.2655], ["H", 1.0, 0.3333, 0.2655], ["O", 0.3394, 0.6649, 0.6639], ["Al", 0.3438, 0.0839, 0.8457], ["Al", 0.5098, 0.1507, 0.6772], ["O", 0.3973, 0.4819, 0.7092], ["O", 0.8069, 0.1286, 0.9591], ["O", 0.5936, 0.9928, 0.8217], ["O", 0.4499, 0.4653, 0.6587], ["O", 0.4952, 0.6803, 0.9092], ["O", 0.677, 0.495, 0.6996], ["O", 0.7048, 0.5813, 0.9078], ["O", 0.8691, 0.9289, 0.7406], ["O", 0.0097, 0.1591, 0.9124], ["O", 0.3352, 0.2279, 0.854], ["O", 0.0199, 0.0128, 0.8528], ["O", 0.8785, 0.502, 0.9125], ["O", 0.9133, 0.3532, 0.8093], ["Al", 0.5207, 0.0655, 0.7993], ["O", 0.3284, 0.953, 0.9184], ["O", 0.6239, 0.9961, 0.9185], ["Al", 0.3418, 0.7902, 0.6937], ["Al", 0.0291, 0.5493, 0.8907], ["O", 0.4523, 0.2348, 0.705], ["O", 0.7027, 0.0123, 0.716], ["Al", 0.0992, 0.9744, 0.8829], ["O", 0.443, 0.8291, 0.8734], ["Al", 0.1537, 0.8239, 0.9267], ["Al", 0.7695, 0.4077, 0.6835], ["O", 0.1605, 0.7012, 0.7029], ["O", 0.1482, 0.3236, 0.9604], ["O", 0.2084, 0.928, 0.8631], ["O", 0.3411, 0.1199, 0.6566], ["Al", 0.6758, 0.8981, 0.8119], ["O", 0.5008, 0.0267, 0.7595], ["Al", 0.7989, 0.6259, 0.724], ["O", 0.9091, 0.2123, 0.757], ["O", 0.0926, 0.5124, 0.7563], ["Al", 0.471, 0.6188, 0.7353], ["Al", 0.8634, 0.6991, 0.818], ["O", 0.1563, 0.4268, 0.8015], ["O", 0.932, 0.7858, 0.703], ["Al", 0.2011, 0.8536, 0.7978], ["O", 0.1808, 0.0184, 0.7131], ["O", 0.3075, 0.1761, 0.9595], ["O", 0.253, 0.5374, 0.8551], ["Al", 0.0781, 0.4278, 0.8357], ["O", 0.0209, 0.0437, 0.9605], ["Al", 0.6786, 0.5747, 0.8695], ["O", 0.8642, 0.6922, 0.6556], ["Al", 0.1104, 0.3159, 0.8927], ["O", 0.9425, 0.505, 0.6596], ["O", 0.1522, 0.8327, 0.6589], ["O", 0.8136, 0.7123, 0.853], ["Al", 0.9782, 0.9632, 0.8121], ["O", 0.4825, 0.4838, 0.9604], ["O", 0.5663, 0.0374, 0.6568], ["O", 0.8618, 0.0351, 0.8164], ["O", 0.6966, 0.2314, 0.696], ["Al", 0.7147, 0.0919, 0.6812], ["O", 0.3927, 0.5999, 0.7679], ["Al", 0.8366, 0.7339, 0.9248], ["O", 0.64, 0.8748, 0.7713], ["O", 0.4954, 0.2897, 0.9099], ["Al", 0.8681, 0.5052, 0.9507], ["O", 0.6518, 0.657, 0.7384], ["Al", 0.1747, 0.1935, 0.9378], ["Al", 0.393, 0.3316, 0.8848], ["O", 0.6922, 0.2281, 0.9066], ["O", 0.721, 0.3416, 0.9593], ["O", 0.4058, 0.9748, 0.6998], ["Al", 0.0674, 0.5342, 0.7195], ["Nb", 0.4377, 0.6565, 0.8634], ["O", 0.3465, 0.0139, 0.8109], ["Al", 0.912, 0.0921, 0.8529], ["O", 0.7302, 0.8644, 0.6607], ["O", 0.4511, 0.7671, 0.7206], ["O", 0.7974, 0.8007, 0.7998], ["O", 0.03, 0.9898, 0.6576], ["Al", 0.1378, 0.469, 0.947], ["O", 0.6149, 0.2447, 0.808], ["Al", 0.4511, 0.605, 0.9452], ["Nb", 0.6395, 0.0696, 0.8752], ["Al", 0.1833, 0.9983, 0.6739], ["O", 0.9055, 0.723, 0.7556], ["O", 0.9872, 0.5017, 0.8544], ["O", 0.7994, 0.5296, 0.8072], ["Al", 0.4972, 0.4089, 0.6921], ["O", 0.7948, 0.8731, 0.9261], ["O", 0.5796, 0.7761, 0.9607], ["Al", 0.6706, 0.1539, 0.942], ["O", 0.7535, 0.9853, 0.8715], ["Al", 0.6856, 0.3872, 0.9031], ["O", 0.2144, 0.0992, 0.9096], ["O", 0.0893, 0.4464, 0.9098], ["Al", 0.8932, 0.0508, 0.9389], ["O", 0.2107, 0.9062, 0.7587], ["O", 0.3883, 0.2068, 0.7621], ["O", 0.6263, 0.3252, 0.6557], ["Al", 0.8764, 0.0873, 0.7321], ["O", 0.3003, 0.6087, 0.9588], ["O", 0.0659, 0.0243, 0.7772], ["Al", 0.2996, 0.4893, 0.6774], ["O", 0.0087, 0.4915, 0.9643], ["O", 0.1213, 0.4374, 0.6975], ["O", 0.9865, 0.1365, 0.7027], ["Al", 0.5644, 0.9231, 0.7418], ["Al", 0.2457, 0.5887, 0.782], ["O", 0.2387, 0.7225, 0.7996], ["O", 0.1761, 0.336, 0.6561], ["Al", 0.0052, 0.3538, 0.7777], ["Al", 0.6219, 0.842, 0.9239], ["O", 0.1683, 0.7164, 0.899], ["Nb", 0.3697, 0.0831, 0.7373], ["O", 0.8669, 0.1914, 0.6584], ["O", 0.0089, 0.8335, 0.91], ["O", 0.9039, 0.533, 0.7115], ["Al", 0.3836, 0.1267, 0.9304], ["O", 0.5071, 0.0913, 0.9605], ["O", 0.4957, 0.5088, 0.8684], ["O", 0.0399, 0.8312, 0.812], ["O", 0.556, 0.7366, 0.8322], ["O", 0.7663, 0.2214, 0.8549], ["Al", 0.3193, 0.8792, 0.8829], ["Al", 0.7441, 0.796, 0.7631], ["Al", 0.029, 0.2706, 0.6796], ["Nb", 0.0406, 0.9102, 0.7451], ["O", 0.1351, 0.7886, 0.9626], ["O", 0.0373, 0.2732, 0.8574], ["O", 0.8429, 0.65, 0.9591], ["O", 0.2726, 0.353, 0.9072], ["Al", 0.008, 0.6803, 0.6787], ["Al", 0.8701, 0.8439, 0.6718], ["O", 0.6896, 0.4189, 0.8639], ["Nb", 0.7699, 0.3725, 0.8282], ["O", 0.4656, 0.063, 0.8675]]}, "structure_after_r2scan": {"lattice_angstrom": [[9.567, 5.524, 0.0], [-9.567, 5.524, 0.0], [0.0, 0.0, 45.379]], "sites_fractional": [["Ga", 0.9921, 0.4994, 0.6201], ["Ga", 0.1675, 0.8344, 0.6176], ["Ga", 0.0064, 0.0024, 0.6168], ["Ga", 0.1716, 0.3362, 0.6157], ["Ga", 0.3364, 0.6704, 0.6209], ["Ga", 0.3381, 0.1646, 0.6172], ["Ga", 0.4973, 0.4964, 0.6193], ["Ga", 0.6761, 0.8355, 0.6214], ["Ga", 0.5121, 0.0046, 0.6178], ["Ga", 0.6634, 0.3343, 0.6164], ["Ga", 0.8358, 0.6667, 0.616], ["Ga", 0.8397, 0.1718, 0.6175], ["N", 0.1662, 0.6649, 0.6063], ["N", 0.3395, 0.9966, 0.6038], ["N", 0.1722, 0.1683, 0.6037], ["N", 0.3365, 0.5068, 0.6043], ["N", 0.5063, 0.8332, 0.6063], ["N", 0.4966, 0.333, 0.6029], ["N", 0.6653, 0.665, 0.6052], ["N", 0.8388, 0.0038, 0.6044], ["N", 0.674, 0.172, 0.603], ["N", 0.831, 0.499, 0.6028], ["N", 0.0038, 0.8357, 0.6023], ["N", 0.0039, 0.3397, 0.6043], ["Ga", 0.1666, 0.6658, 0.5621], ["Ga", 0.3342, 0.9992, 0.561], ["Ga", 0.1675, 0.1665, 0.5607], ["Ga", 0.3346, 0.502, 0.5614], ["Ga", 0.501, 0.8328, 0.5622], ["Ga", 0.4994, 0.3337, 0.5606], ["Ga", 0.6658, 0.6665, 0.5618], ["Ga", 0.8335, 0.0001, 0.5614], ["Ga", 0.6678, 0.1675, 0.5606], ["Ga", 0.8332, 0.4997, 0.5605], ["Ga", 0.0007, 0.8337, 0.5603], ["Ga", 1.0, 0.3346, 0.5612], ["N", 0.0, 0.5, 0.547], ["N", 0.1667, 0.8333, 0.547], ["N", 0.0, 0.0, 0.547], ["N", 0.1667, 0.3333, 0.547], ["N", 0.3333, 0.6667, 0.547], ["N", 0.3333, 0.1667, 0.547], ["N", 0.5, 0.5, 0.547], ["N", 0.6667, 0.8333, 0.547], ["N", 0.5, 0.0, 0.547], ["N", 0.6667, 0.3333, 0.547], ["N", 0.8333, 0.6667, 0.547], ["N", 0.8333, 0.1667, 0.547], ["Ga", 0.0, 0.5, 0.5038], ["Ga", 0.1667, 0.8333, 0.5038], ["Ga", 0.0, 0.0, 0.5038], ["Ga", 0.1667, 0.3333, 0.5038], ["Ga", 0.3333, 0.6667, 0.5038], ["Ga", 0.3333, 0.1667, 0.5038], ["Ga", 0.5, 0.5, 0.5038], ["Ga", 0.6667, 0.8333, 0.5038], ["Ga", 0.5, 0.0, 0.5038], ["Ga", 0.6667, 0.3333, 0.5038], ["Ga", 0.8333, 0.6667, 0.5038], ["Ga", 0.8333, 0.1667, 0.5038], ["N", 0.1667, 0.6667, 0.4897], ["N", 0.3333, 1.0, 0.4897], ["N", 0.1667, 0.1667, 0.4897], ["N", 0.3333, 0.5, 0.4897], ["N", 0.5, 0.8333, 0.4897], ["N", 0.5, 0.3333, 0.4897], ["N", 0.6667, 0.6667, 0.4897], ["N", 0.8333, 1.0, 0.4897], ["N", 0.6667, 0.1667, 0.4897], ["N", 0.8333, 0.5, 0.4897], ["N", 0.0, 0.8333, 0.4897], ["N", 1.0, 0.3333, 0.4897], ["Ga", 0.1667, 0.6667, 0.4466], ["Ga", 0.3333, 1.0, 0.4466], ["Ga", 0.1667, 0.1667, 0.4466], ["Ga", 0.3333, 0.5, 0.4466], ["Ga", 0.5, 0.8333, 0.4466], ["Ga", 0.5, 0.3333, 0.4466], ["Ga", 0.6667, 0.6667, 0.4466], ["Ga", 0.8333, 1.0, 0.4466], ["Ga", 0.6667, 0.1667, 0.4466], ["Ga", 0.8333, 0.5, 0.4466], ["Ga", 0.0, 0.8333, 0.4466], ["Ga", 1.0, 0.3333, 0.4466], ["N", 0.0, 0.5, 0.4325], ["N", 0.1667, 0.8333, 0.4325], ["N", 0.0, 0.0, 0.4325], ["N", 0.1667, 0.3333, 0.4325], ["N", 0.3333, 0.6667, 0.4325], ["N", 0.3333, 0.1667, 0.4325], ["N", 0.5, 0.5, 0.4325], ["N", 0.6667, 0.8333, 0.4325], ["N", 0.5, 0.0, 0.4325], ["N", 0.6667, 0.3333, 0.4325], ["N", 0.8333, 0.6667, 0.4325], ["N", 0.8333, 0.1667, 0.4325], ["Ga", 0.0, 0.5, 0.3894], ["Ga", 0.1667, 0.8333, 0.3894], ["Ga", 0.0, 0.0, 0.3894], ["Ga", 0.1667, 0.3333, 0.3894], ["Ga", 0.3333, 0.6667, 0.3894], ["Ga", 0.3333, 0.1667, 0.3894], ["Ga", 0.5, 0.5, 0.3894], ["Ga", 0.6667, 0.8333, 0.3894], ["Ga", 0.5, 0.0, 0.3894], ["Ga", 0.6667, 0.3333, 0.3894], ["Ga", 0.8333, 0.6667, 0.3894], ["Ga", 0.8333, 0.1667, 0.3894], ["N", 0.1667, 0.6667, 0.3753], ["N", 0.3333, 1.0, 0.3753], ["N", 0.1667, 0.1667, 0.3753], ["N", 0.3333, 0.5, 0.3753], ["N", 0.5, 0.8333, 0.3753], ["N", 0.5, 0.3333, 0.3753], ["N", 0.6667, 0.6667, 0.3753], ["N", 0.8333, 1.0, 0.3753], ["N", 0.6667, 0.1667, 0.3753], ["N", 0.8333, 0.5, 0.3753], ["N", 0.0, 0.8333, 0.3753], ["N", 1.0, 0.3333, 0.3753], ["H", 0.3333, 1.0, 0.3528], ["H", 0.1667, 0.1667, 0.3528], ["H", 0.3333, 0.5, 0.3528], ["H", 0.5, 0.8333, 0.3528], ["H", 0.6667, 0.6667, 0.3528], ["H", 0.6667, 0.1667, 0.3528], ["H", 0.8333, 0.5, 0.3528], ["H", 0.0, 0.8333, 0.3528], ["H", 1.0, 0.3333, 0.3528], ["Ga", 0.0016, 0.4979, 0.0051], ["Ga", 0.162, 0.8291, 0.0005], ["Ga", 0.0021, 0.0029, 0.0003], ["Ga", 0.1666, 0.3303, 0.0015], ["Ga", 0.3278, 0.6626, 0.9999], ["Ga", 0.3304, 0.167, 0.9992], ["Ga", 0.4977, 0.4939, 0.9996], ["Ga", 0.6525, 0.8253, 0.9991], ["Ga", 0.4936, 0.0085, 0.9979], ["Ga", 0.6666, 0.3292, 0.9992], ["Ga", 0.8327, 0.6693, 0.0001], ["Ga", 0.8303, 0.161, 0.0005], ["N", 0.1673, 0.6656, 0.0158], ["N", 0.3272, 0.9994, 0.0137], ["N", 0.1667, 0.1668, 0.0154], ["N", 0.3324, 0.4989, 0.0149], ["N", 0.4914, 0.8367, 0.0127], ["N", 0.5014, 0.3294, 0.0135], ["N", 0.6642, 0.6653, 0.0136], ["N", 0.8263, 0.9914, 0.013], ["N", 0.6665, 0.1648, 0.0143], ["N", 0.8321, 0.5008, 0.0141], ["N", 0.9972, 0.8346, 0.0142], ["N", 0.9966, 0.3263, 0.0151], ["Ga", 0.1682, 0.6676, 0.0581], ["Ga", 0.333, 0.0003, 0.0567], ["Ga", 0.1672, 0.1668, 0.0576], ["Ga", 0.3334, 0.5001, 0.0573], ["Ga", 0.4985, 0.8345, 0.0564], ["Ga", 0.5002, 0.3327, 0.0567], ["Ga", 0.6664, 0.6666, 0.0567], ["Ga", 0.8322, 0.9982, 0.0566], ["Ga", 0.6664, 0.1663, 0.057], ["Ga", 0.832, 0.5001, 0.0573], ["Ga", 0.9996, 0.8337, 0.0571], ["Ga", 0.9996, 0.3313, 0.0579], ["N", 0.0, 0.5, 0.0713], ["N", 0.1667, 0.8333, 0.0713], ["N", 0.0, 0.0, 0.0713], ["N", 0.1667, 0.3333, 0.0713], ["N", 0.3333, 0.6667, 0.0713], ["N", 0.3333, 0.1667, 0.0713], ["N", 0.5, 0.5, 0.0713], ["N", 0.6667, 0.8333, 0.0713], ["N", 0.5, 0.0, 0.0713], ["N", 0.6667, 0.3333, 0.0713], ["N", 0.8333, 0.6667, 0.0713], ["N", 0.8333, 0.1667, 0.0713], ["Ga", 0.0, 0.5, 0.1145], ["Ga", 0.1667, 0.8333, 0.1145], ["Ga", 0.0, 0.0, 0.1145], ["Ga", 0.1667, 0.3333, 0.1145], ["Ga", 0.3333, 0.6667, 0.1145], ["Ga", 0.3333, 0.1667, 0.1145], ["Ga", 0.5, 0.5, 0.1145], ["Ga", 0.6667, 0.8333, 0.1145], ["Ga", 0.5, 0.0, 0.1145], ["Ga", 0.6667, 0.3333, 0.1145], ["Ga", 0.8333, 0.6667, 0.1145], ["Ga", 0.8333, 0.1667, 0.1145], ["N", 0.1667, 0.6667, 0.1286], ["N", 0.3333, 1.0, 0.1286], ["N", 0.1667, 0.1667, 0.1286], ["N", 0.3333, 0.5, 0.1286], ["N", 0.5, 0.8333, 0.1286], ["N", 0.5, 0.3333, 0.1286], ["N", 0.6667, 0.6667, 0.1286], ["N", 0.8333, 1.0, 0.1286], ["N", 0.6667, 0.1667, 0.1286], ["N", 0.8333, 0.5, 0.1286], ["N", 0.0, 0.8333, 0.1286], ["N", 1.0, 0.3333, 0.1286], ["Ga", 0.1667, 0.6667, 0.1717], ["Ga", 0.3333, 1.0, 0.1717], ["Ga", 0.1667, 0.1667, 0.1717], ["Ga", 0.3333, 0.5, 0.1717], ["Ga", 0.5, 0.8333, 0.1717], ["Ga", 0.5, 0.3333, 0.1717], ["Ga", 0.6667, 0.6667, 0.1717], ["Ga", 0.8333, 1.0, 0.1717], ["Ga", 0.6667, 0.1667, 0.1717], ["Ga", 0.8333, 0.5, 0.1717], ["Ga", 0.0, 0.8333, 0.1717], ["Ga", 1.0, 0.3333, 0.1717], ["N", 0.0, 0.5, 0.1858], ["N", 0.1667, 0.8333, 0.1858], ["N", 0.0, 0.0, 0.1858], ["N", 0.1667, 0.3333, 0.1858], ["N", 0.3333, 0.6667, 0.1858], ["N", 0.3333, 0.1667, 0.1858], ["N", 0.5, 0.5, 0.1858], ["N", 0.6667, 0.8333, 0.1858], ["N", 0.5, 0.0, 0.1858], ["N", 0.6667, 0.3333, 0.1858], ["N", 0.8333, 0.6667, 0.1858], ["N", 0.8333, 0.1667, 0.1858], ["Ga", 0.0, 0.5, 0.2289], ["Ga", 0.1667, 0.8333, 0.2289], ["Ga", 0.0, 0.0, 0.2289], ["Ga", 0.1667, 0.3333, 0.2289], ["Ga", 0.3333, 0.6667, 0.2289], ["Ga", 0.3333, 0.1667, 0.2289], ["Ga", 0.5, 0.5, 0.2289], ["Ga", 0.6667, 0.8333, 0.2289], ["Ga", 0.5, 0.0, 0.2289], ["Ga", 0.6667, 0.3333, 0.2289], ["Ga", 0.8333, 0.6667, 0.2289], ["Ga", 0.8333, 0.1667, 0.2289], ["N", 0.1667, 0.6667, 0.243], ["N", 0.3333, 1.0, 0.243], ["N", 0.1667, 0.1667, 0.243], ["N", 0.3333, 0.5, 0.243], ["N", 0.5, 0.8333, 0.243], ["N", 0.5, 0.3333, 0.243], ["N", 0.6667, 0.6667, 0.243], ["N", 0.8333, 1.0, 0.243], ["N", 0.6667, 0.1667, 0.243], ["N", 0.8333, 0.5, 0.243], ["N", 0.0, 0.8333, 0.243], ["N", 1.0, 0.3333, 0.243], ["H", 0.3333, 1.0, 0.2655], ["H", 0.1667, 0.1667, 0.2655], ["H", 0.3333, 0.5, 0.2655], ["H", 0.5, 0.8333, 0.2655], ["H", 0.6667, 0.6667, 0.2655], ["H", 0.6667, 0.1667, 0.2655], ["H", 0.8333, 0.5, 0.2655], ["H", 0.0, 0.8333, 0.2655], ["H", 1.0, 0.3333, 0.2655], ["O", 0.3383, 0.6677, 0.6639], ["Al", 0.3424, 0.0848, 0.8458], ["Al", 0.5082, 0.1541, 0.6775], ["O", 0.3967, 0.4858, 0.7092], ["O", 0.8048, 0.127, 0.9592], ["O", 0.5918, 0.9918, 0.8218], ["O", 0.4495, 0.4682, 0.6588], ["O", 0.4957, 0.6806, 0.9089], ["O", 0.6762, 0.4977, 0.6996], ["O", 0.7031, 0.579, 0.9075], ["O", 0.8707, 0.9326, 0.7406], ["O", 0.0081, 0.1612, 0.9127], ["O", 0.3327, 0.2279, 0.8541], ["O", 0.0171, 0.0139, 0.8527], ["O", 0.8773, 0.5001, 0.9123], ["O", 0.914, 0.3514, 0.8093], ["Al", 0.5206, 0.0664, 0.7995], ["O", 0.3274, 0.9534, 0.9181], ["O", 0.6231, 0.9955, 0.9182], ["Al", 0.3412, 0.7934, 0.6939], ["Al", 0.0283, 0.549, 0.8905], ["O", 0.4514, 0.2386, 0.7055], ["O", 0.7037, 0.0161, 0.716], ["Al", 0.0955, 0.9734, 0.8826], ["O", 0.4412, 0.8287, 0.8734], ["Al", 0.1527, 0.8244, 0.9265], ["Al", 0.7688, 0.411, 0.6836], ["O", 0.1606, 0.7038, 0.7035], ["O", 0.1488, 0.3247, 0.9604], ["O", 0.2067, 0.9289, 0.863], ["O", 0.3405, 0.1225, 0.6569], ["Al", 0.6753, 0.8984, 0.8117], ["O", 0.5009, 0.0282, 0.7596], ["Al", 0.7978, 0.6281, 0.7239], ["O", 0.9083, 0.2144, 0.7568], ["O", 0.0913, 0.5142, 0.7566], ["Al", 0.4711, 0.6232, 0.7352], ["Al", 0.863, 0.7007, 0.8179], ["O", 0.1576, 0.4281, 0.8014], ["O", 0.9328, 0.787, 0.703], ["Al", 0.2008, 0.8553, 0.7982], ["O", 0.1791, 0.02, 0.7134], ["O", 0.306, 0.1756, 0.9594], ["O", 0.2526, 0.5392, 0.8552], ["Al", 0.0785, 0.4285, 0.8356], ["O", 0.0191, 0.0448, 0.9607], ["Al", 0.6775, 0.5729, 0.8692], ["O", 0.866, 0.6926, 0.6555], ["Al", 0.11, 0.3161, 0.8926], ["O", 0.9428, 0.5061, 0.6597], ["O", 0.1533, 0.8338, 0.6591], ["O", 0.8123, 0.7113, 0.853], ["Al", 0.9779, 0.9664, 0.8121], ["O", 0.4848, 0.4869, 0.9603], ["O", 0.5665, 0.0413, 0.6571], ["O", 0.8609, 0.0377, 0.816], ["O", 0.6953, 0.2354, 0.6966], ["Al", 0.7142, 0.0977, 0.6816], ["O", 0.3916, 0.6034, 0.7677], ["Al", 0.8349, 0.7321, 0.9244], ["O", 0.6415, 0.8766, 0.771], ["O", 0.493, 0.2891, 0.9096], ["Al", 0.8674, 0.5037, 0.9504], ["O", 0.6509, 0.6599, 0.7382], ["Al", 0.1722, 0.1927, 0.9378], ["Al", 0.3924, 0.3334, 0.8846], ["O", 0.6904, 0.2274, 0.9063], ["O", 0.7213, 0.3404, 0.9593], ["O", 0.4034, 0.9781, 0.6997], ["Al", 0.0669, 0.5368, 0.7199], ["Nb", 0.4376, 0.6573, 0.8631], ["O", 0.3465, 0.0155, 0.811], ["Al", 0.909, 0.0942, 0.8526], ["O", 0.7297, 0.8601, 0.6604], ["O", 0.4519, 0.7716, 0.7205], ["O", 0.7965, 0.8027, 0.8], ["O", 0.0304, 0.99, 0.6578], ["Al", 0.1381, 0.4692, 0.9468], ["O", 0.6164, 0.2453, 0.8078], ["Al", 0.4516, 0.6066, 0.945], ["Nb", 0.6382, 0.0686, 0.8749], ["Al", 0.1837, 0.9991, 0.6743], ["O", 0.9014, 0.7258, 0.7557], ["O", 0.9863, 0.5012, 0.8542], ["O", 0.8033, 0.5312, 0.8077], ["Al", 0.4962, 0.4126, 0.6923], ["O", 0.7947, 0.8723, 0.9261], ["O", 0.5805, 0.7774, 0.9605], ["Al", 0.669, 0.1527, 0.9417], ["O", 0.7523, 0.9836, 0.8715], ["Al", 0.6837, 0.3859, 0.903], ["O", 0.2089, 0.0958, 0.9098], ["O", 0.0901, 0.4476, 0.9096], ["Al", 0.8915, 0.0501, 0.9388], ["O", 0.2093, 0.9059, 0.759], ["O", 0.385, 0.2059, 0.7628], ["O", 0.6262, 0.3278, 0.6558], ["Al", 0.8776, 0.0903, 0.7319], ["O", 0.3003, 0.6091, 0.9587], ["O", 0.0676, 0.0288, 0.7773], ["Al", 0.2999, 0.4929, 0.6775], ["O", 0.009, 0.4919, 0.9641], ["O", 0.1219, 0.4411, 0.6979], ["O", 0.9897, 0.1421, 0.7029], ["Al", 0.5662, 0.9261, 0.7419], ["Al", 0.2449, 0.5906, 0.7821], ["O", 0.2371, 0.7233, 0.8001], ["O", 0.1753, 0.3405, 0.6561], ["Al", 0.0061, 0.3546, 0.7777], ["Al", 0.6223, 0.8421, 0.9236], ["O", 0.1665, 0.7164, 0.8988], ["Nb", 0.3698, 0.0851, 0.7377], ["O", 0.8665, 0.1937, 0.6587], ["O", 0.0066, 0.8315, 0.9096], ["O", 0.9037, 0.5356, 0.7116], ["Al", 0.3797, 0.1265, 0.9298], ["O", 0.5066, 0.0897, 0.9605], ["O", 0.4951, 0.5092, 0.8683], ["O", 0.0393, 0.8335, 0.8119], ["O", 0.5553, 0.7371, 0.832], ["O", 0.7692, 0.2198, 0.855], ["Al", 0.3177, 0.879, 0.8826], ["Al", 0.7468, 0.7976, 0.7629], ["Al", 0.0293, 0.2753, 0.6798], ["Nb", 0.0414, 0.9129, 0.7455], ["O", 0.1357, 0.7903, 0.9625], ["O", 0.0381, 0.2742, 0.8573], ["O", 0.8423, 0.6488, 0.9588], ["O", 0.2712, 0.3518, 0.9073], ["Al", 0.0082, 0.6813, 0.6788], ["Al", 0.8707, 0.8431, 0.6717], ["O", 0.6885, 0.4172, 0.8638], ["Nb", 0.7718, 0.3727, 0.8282], ["O", 0.4647, 0.0633, 0.8672]]}, "definitions": "The barrier for holes is the channel's valence edge less the insulator's, and that for electrons is the insulator's conduction edge less the channel's. By our own rule, the glass's valence edge passes over one filled level for every 20 anions, which in oxides usually puts it 0.2 to 0.7 eV under the highest, and with nitrogen can put it further. Its conduction edge passes over up to as many empty levels that are spread over fewer than ten atoms.", "run_times": ["r²SCAN and HSE06 on the channel's crystal (4 atoms): 11 s on 16 vCPUs (Intel Xeon).", "melt, quench and vibrations of the glass with PET-MAD, 6 runs (120 atoms): 2,654 to 5,078 s each on 4 vCPUs (AMD EPYC).", "r²SCAN relaxation of the glass in the DFT code, 6 runs (120 atoms): 116 to 517 s each on 16 vCPUs (AMD EPYC, Intel Xeon).", "levels of the glass in the DFT code, once with HSE06 and twice with dielectric-dependent PBE0, 6 runs (120 atoms): 138 to 268 s each on 16 vCPUs (AMD EPYC).", "melt and quench of the insulator on the channel with PET-MAD, 10 runs (302 atoms): 1,630 to 3,047 s each on 16 vCPUs (AMD EPYC).", "r²SCAN relaxation of the stack in the DFT code, 10 runs (392 atoms): 337 to 1,024 s each on 16 vCPUs (AMD EPYC, Intel Xeon)."]}